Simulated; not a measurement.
{"formula": "Ba3(AsO4)2", "space_group": "R-3m", "property": "point defect", "of": {"defect": "K on Ba's site", "site": ["Ba", "6c", 0, 0, 0.2061]}, "method": {"name": "DD-RSH-CAM supercell at one k-point, with the atoms held where r²SCAN left them after a search in PBEsol, and corrected for its size", "program": "VASP 6.6.1, with our DFT code for the band gap and the permittivities, and pydefect 0.10.1 for the correction", "known_error": "Four deep acceptors' levels were 0.4 to 1.2 eV deeper than measured."}, "notes": ["Charges from +1 to −1 were calculated, in a supercell of 52 atoms whose images lie 9.7 Å apart. There, at one mean-value k-point, away from Γ, VASP relaxed eleven defect structures with PBEsol, and then, with r²SCAN, the best at each charge that the defect held. A relaxation stops, often at its first step in the second functional, once it is predicted to gain under 4 meV more in the first or 8 meV in the second, and that gain is counted. One that runs out of steps may have up to 50 meV left. The size correction (after Kumagai and Oba) uses a static permittivity of 10 to 23 by axis. Of two sites it is on the one that is lowest at a charge of −1, by 0.44 eV in PBEsol. Its other charges were started only there, and on another site its levels may differ.", "This K has no valence electron left to give once the defect's charge is −1, so at +1 the further holes are on the host's atoms. Only the nearest neighbours are listed, so longer bonds may be left out.", "The remaining notes are on the crystal's structure and ground state.", "The gap in r²SCAN is typically 20 to 30% too narrow, by our tests."], "caution": "Some of these results are doubtful; see the notes after them.", "values": {"host_band_gap_eV": 8.31, "stable_charges": [1, 0, -1], "further_charges_may_be_stable": true, "transition_levels": [{"charges": "+1/0", "above_valence_band_eV": 1.46, "below_conduction_band_eV": 6.85}, {"charges": "0/-1", "above_valence_band_eV": 2.21, "below_conduction_band_eV": 6.11}]}, "structure": {"cell": {"a": 5.783, "c": 21.291}, "sites": [["Ba", "3a", 0, 0, 0], ["Ba", "6c", 0, 0, 0.2061], ["As", "6c", 0, 0, 0.4071], ["O", "6c", 0, 0, 0.3279], ["O", "18h", 0.1595, 0.8405, 0.5659]], "relaxed_in": "r²SCAN", "starting_structure": "a measured one from the Crystallography Open Database"}, "ground_state": {"method": "r²SCAN", "program": "our DFT code", "energy_above_hull_meV_per_atom": 0, "magnetic_order": "none"}, "notes_on_the_results": {"notes": ["VASP then ran DD-RSH-CAM on three of the defect's structures and on the perfect cell, with the atoms held. Those are the states that were stable in r²SCAN or might become so, and the hybrid hasn't tested any other charge. The valence-band top is the perfect cell's highest level, moved by r²SCAN's step from its k-point to the true top, and the gap of 8.3 eV is DD-RSH-CAM's by our DFT code. DD-RSH-CAM's share of exact exchange falls from 100% at short range to 30% at long range, which is the inverse of the crystal's electronic permittivity, and is half way between at 0.3 Å.", "As the Fermi level rises through the gap, the defect's charge goes from +1 to 0, then −1. (+1/0) lies 1.46 eV above the valence-band top and 6.85 eV below the conduction-band bottom. (0/−1) lies 2.21 eV above the valence-band top and 6.11 eV below the conduction-band bottom.", "Counting from the valence-band top, the study from r²SCAN's energies, in HSE06's gap of 6.3 eV, has (0/−1) at 1.34 eV. That puts (0/−1) 4.94 eV below HSE06's conduction-band bottom. That study's energy at a charge of 0 isn't plain r²SCAN's, whose self-interaction tends to spread a carrier. The trapped hole's energy is taken from its orbital, as calculated in the same structure without that carrier.", "At a charge of −1, it has 10 O at 2.62 to 3.02 Å, where Ba had 10 O at 2.59 to 2.95 Å. At a charge of 0, with one unpaired electron and 67% of the atoms' spin on one O, it has 10 O at 2.72 to 3.01 Å, where Ba had 10 O at 2.59 to 2.95 Å. At a charge of +1, it has 10 O at 2.80 to 3.05 Å, 1 As at 3.30 Å and 1 Ba at 3.38 Å, where Ba had 10 O at 2.59 to 2.95 Å, and 3 O atoms have moved 0.8 to 1.0 Å off their sites, and two O have formed a bond of 1.55 Å.", "At a charge of 0, DD-RSH-CAM leaves a force of 1.5 eV/Å, net of any in the perfect cell, on an atom, so that state might gain up to some tenths of an eV by relaxing. With self-interaction taken out, the study in r²SCAN traps a hole 1.34 eV from the valence-band top, at a charge of 0. Methods can differ by half an eV or more on such a carrier, even on one structure.", "No starting structure put a second hole into the first one's distortion, so a state with two may lie lower than any here, which would deepen its level or add one.", "In the study in r²SCAN, the last hole at a charge of +1 is bound hardly more deeply, if at all, than one that traps itself in the perfect crystal, which gains 0.98 eV with its self-interaction avoided. So it may belong or pass to the host, and that charge may not be stable. In our tests on nine oxides of Zn, Cd or main-group metals, DD-RSH-CAM's gap was always wider than the measured one, by 0.7 eV on average. So this gap may be too wide, and levels may lie nearer one edge or both than is given."]}, "run_times": {"this_property": ["Our DFT code, r²SCAN DFPT permittivity and Born charges with their ground state (13 atoms, 4×4×4 k-mesh, further k-points of its own for the field's response): 12 s on 16 vCPUs (AMD EPYC).", "Our DFT code, RPA@r²SCAN dielectric matrix at one q-point with its ground state (13 atoms, 4 k-points, 858 empty bands, 150 eV screening cutoff): 13 s on 16 vCPUs (AMD EPYC).", "Our DFT code, DD-RSH-CAM single point (13 atoms, 25 k-points): 21 s on 16 vCPUs (AMD EPYC).", "Our DFT code, DD-RSH-CAM's screened stand-in single point with band energies (13 atoms, 25 k-points, bands at 1 k-point): 29 s on 16 vCPUs (AMD EPYC).", "Our DFT code, r²SCAN single point (13 atoms, 4×4×4 k-mesh): 7 s on 4 vCPUs (AMD EPYC).", "Our DFT code, HSE06 single point with band energies (13 atoms, 25 k-points, bands at 1 k-point): 20 s on 16 vCPUs (AMD EPYC).", "Our DFT code, r²SCAN single point with band energies (13 atoms, 108 k-points, bands at 4 k-points): 11 s on 4 vCPUs (AMD EPYC).", "Our DFT code, r²SCAN DFPT Γ-point phonons, permittivity and Born charges with their ground state (13 atoms, 4×4×4 k-mesh, further k-points of its own for the field's response): 24 s on 16 vCPUs (AMD EPYC).", "pydefect, finite-size charge corrections, 18 runs: 2 to 5 s each on 4 vCPUs, summing to 53 s.", "Its runs, timed or not, include those on the perfect crystal, and the semilocal search for the defect's structures."]}}